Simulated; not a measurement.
{"material": "amorphous SiO₂/largely crystalline HfO₂ with an oxide layer of 75% Ti and 25% Ge", "family": "dipole layers between amorphous silica and largely crystalline hafnia", "design": {"dopant": "Ti", "codopant": "Ge", "share": 25}, "added_cations_1e14_per_cm2": {"Ge": 1.81, "Ti": 5.44}, "method": "Learned potentials made this structure. NEP89 quenched the two films, and PET-MAD relaxed them, and then, with every mass set to 25 u, melted the middle of the stack at 5000 K, held it at 3200 K for 4.5 ps, cooled it to 1400 K in 9 ps and then to 100 K, and relaxed it. r²SCAN at 500 eV (PAW, Γ point, dipole correction) then relaxed it for up to 12 steps, towards 0.12 eV/Å. Atoms tagged 0 stayed where the potentials put them, and those tagged 2 moved as one body. The undoped stacks' and crystalline oxides' values were calculated beforehand in the DFT code, with the same PAW files. A threshold shift is the vacuum step of a blank, which is the same stack with a layer of HfO₂, less this stack's.", "check_against_measurements": "This method missed its check: for six elements, differences between mean shifts were 0.32 V off, where 0.25 was allowed and predicting no change gives 0.44. That supports a large change's direction, and not its size. The other quantities are unchecked. No measured shift was compared for Ge. Measured with Ti alone, in other stacks: about +0.25 V for 1 nm of its oxide (Maeng et al., Applied Physics Letters 96, 082905, 2010).", "limits": "There is no silicon channel, gate metal or fixed charge, and the layer was put at the interface by hand. The potentials have no explicit long-range electrostatics. PET-MAD's energies favour large dipoles more than r²SCAN's do, so it probably exaggerates differences between layers. The slab's free faces can set its gap. The melt's height is fixed by an assumed volume for each oxide, which the added thickness mostly repeats.", "note": "This is one small glass. Its step scatters from glass to glass by 0.6 to 1.2 V, depending on the layer, so only the mean of many is a prediction. A state's shares are as the DFT code divides it among the atoms, and another division would give other shares.", "zero_of_the_shifts": "The blank only adds HfO₂ to HfO₂, which should shift nothing, yet its vacuum step lies 0.26 ± 0.05 V from that of the stack with no layer, for an unknown cause. So the zero of these shifts is unsure by about that much, and those from the blank were mostly more negative than the measured ones. This layer's mean shift is negative from the blank and positive from the stack with no layer, so the calculation doesn't show which way it moves a threshold.", "threshold_shift_of_all_cells_V": {"mean": -0.078, "standard_error": 0.054, "cells": 124, "mean_from_the_stack_with_no_layer": 0.187}, "left_out_of_the_mean_because": "the gap was under 0.2 eV", "r2SCAN": {"vacuum_step_hafnia_less_silica_eV": -3.163, "slab_gap_eV": 0.032, "highest_filled_state_shares": {"O": 0.95, "Si": 0.05, "Hf": 0.0, "Ge": 0.0, "Ti": 0.0}, "lowest_empty_state_shares": {"O": 0.19, "Si": 0.0, "Hf": 0.02, "Ge": 0.01, "Ti": 0.78}, "threshold_shift_V": 2.415, "largest_force_left_eV_per_angstrom": 0.118, "dopants": {"Ge": {"effective_coordination_number": 3.99, "oxygen_bond_angstrom": 1.744, "share_of_its_oxygens_on_Si": 0.25, "share_of_its_oxygens_on_Hf": 0.62}, "Ti": {"effective_coordination_number": 4.11, "oxygen_bond_angstrom": 1.845, "share_of_its_oxygens_on_Si": 0.09, "share_of_its_oxygens_on_Hf": 0.82}}, "Si_O_Si_bridges": 45, "oxygens_on_one_Si": 6, "O_O_bonds": 0}, "structure_from_the_learned_potentials": {"cell_angstrom": [10.5, 10.5, 29.0], "elements": "O Si Si O Si Si O O O O O O O O Si Si O Si O O Si O Si O O O O O O O O O Si Si Si Si O Si O O O O O O O O O Si Si Si O O Si O Si Si Si O O Si O Si O O O O O O O O Si O O O O Hf O Hf Hf O O Hf O O Hf O O O O O O O O O Hf O O O O Hf Hf O Hf Hf Hf O O Hf O Hf O O Hf Hf Hf O Hf O Hf Hf O Hf O O O O O O O O O O O O Hf O O Hf O O Hf Hf O O O O Ge O Ti O O O O O Ti O Ge O O Ti Ti Ti Ti O O O O O", "tags": "001111010100100111101010100001111000001110011111100001000101111000001001212112212111211222221112121212211222212222211212111111122121111222211212111111111111111111111111", "positions_angstrom": [[3.792, 8.636, 7.733], [7.759, 6.128, 6.0], [9.59, 10.054, 11.204], [5.341, 9.871, 12.204], [0.253, 8.515, 9.047], [1.452, 8.304, 11.742], [2.529, 9.743, 5.804], [4.077, 5.254, 9.947], [0.84, 8.974, 7.607], [9.689, 7.314, 9.059], [9.82, 1.981, 8.136], [0.315, 0.647, 6.116], [1.401, 8.065, 10.136], [5.934, 2.507, 5.71], [5.158, 8.145, 8.474], [6.794, 0.014, 11.72], [8.248, 3.419, 11.813], [3.178, 1.116, 9.152], [3.478, 1.382, 12.554], [5.305, 6.587, 8.092], [0.526, 3.264, 13.748], [7.894, 6.068, 7.611], [4.69, 5.151, 11.448], [7.062, 10.428, 5.664], [6.541, 3.086, 9.752], [6.581, 5.103, 5.552], [7.075, 1.338, 7.862], [5.059, 8.904, 5.427], [7.426, 7.683, 5.591], [5.001, 8.36, 10.085], [3.008, 8.728, 12.071], [6.407, 0.598, 10.278], [7.427, 4.145, 10.617], [0.003, 4.905, 6.139], [1.467, 10.311, 6.889], [2.9, 5.617, 5.933], [6.392, 8.9, 7.732], [5.436, 4.038, 6.017], [3.981, 3.818, 12.046], [4.326, 6.322, 12.529], [9.544, 1.144, 11.448], [0.161, 3.307, 5.986], [8.515, 2.015, 5.813], [6.306, 5.089, 11.339], [1.129, 6.989, 12.633], [0.28, 9.386, 12.114], [2.752, 2.34, 10.163], [8.684, 2.037, 12.481], [6.126, 1.658, 9.079], [7.073, 1.446, 6.244], [10.377, 5.223, 7.738], [4.625, 1.343, 8.441], [3.629, 8.592, 6.097], [8.542, 5.011, 9.826], [6.535, 8.962, 6.093], [9.963, 1.967, 6.516], [4.356, 5.309, 8.357], [1.463, 3.08, 12.437], [9.2, 5.596, 5.418], [2.885, 2.659, 11.75], [3.38, 10.369, 10.171], [4.18, 9.339, 11.105], [9.95, 9.776, 9.671], [1.372, 5.433, 5.465], [4.016, 4.548, 5.346], [2.956, 5.472, 7.559], [5.168, 4.098, 7.633], [2.117, 0.875, 7.963], [9.712, 2.301, 13.728], [3.246, 7.139, 5.526], [9.157, 5.873, 8.591], [2.723, 0.343, 15.038], [4.247, 7.502, 23.654], [2.453, 5.444, 14.552], [0.75, 10.316, 23.609], [6.39, 0.282, 19.668], [0.292, 10.163, 15.748], [0.749, 3.696, 22.119], [4.25, 8.948, 22.132], [2.708, 7.568, 18.013], [6.001, 5.111, 21.637], [2.631, 5.613, 19.37], [9.154, 10.455, 18.514], [0.92, 9.018, 20.061], [4.248, 3.695, 22.121], [7.826, 4.234, 19.873], [9.707, 5.104, 17.485], [6.001, 10.361, 21.647], [0.748, 5.062, 23.594], [7.746, 10.315, 23.608], [7.751, 5.063, 23.594], [2.499, 5.11, 21.638], [10.321, 1.877, 17.423], [0.926, 1.157, 19.91], [9.749, 1.908, 19.37], [7.746, 2.258, 23.65], [5.653, 0.153, 15.122], [7.746, 7.502, 23.652], [7.179, 3.564, 15.419], [5.998, 6.358, 23.224], [3.208, 4.055, 15.872], [4.247, 2.256, 23.652], [0.749, 8.95, 22.134], [8.98, 6.783, 16.844], [9.689, 5.254, 19.458], [2.499, 2.581, 21.837], [9.499, 7.835, 21.842], [7.749, 8.949, 22.133], [9.497, 10.362, 21.652], [6.095, 4.935, 19.203], [5.998, 7.835, 21.841], [2.498, 10.362, 21.65], [9.498, 6.356, 23.224], [9.497, 1.114, 23.233], [2.498, 6.357, 23.224], [8.685, 6.997, 18.994], [9.53, 8.719, 19.468], [0.749, 2.258, 23.649], [6.311, 1.963, 16.132], [5.998, 1.11, 23.231], [2.834, 7.954, 15.052], [2.364, 10.445, 19.617], [0.248, 7.095, 15.489], [4.492, 2.49, 15.093], [0.325, 3.627, 19.897], [2.152, 10.2, 17.601], [6.873, 5.89, 17.588], [9.498, 2.583, 21.838], [4.253, 10.314, 23.606], [5.563, 3.634, 17.614], [4.25, 5.061, 23.594], [7.742, 1.585, 19.9], [5.404, 8.747, 17.484], [5.54, 7.826, 14.736], [1.551, 8.536, 16.478], [9.499, 5.11, 21.636], [5.997, 2.582, 21.838], [7.747, 3.697, 22.119], [2.499, 7.836, 21.842], [4.244, 3.932, 19.828], [1.408, 1.286, 16.417], [2.498, 1.112, 23.232], [7.562, 9.175, 20.039], [0.749, 7.502, 23.653], [2.688, 4.868, 17.57], [4.191, 9.153, 19.907], [4.305, 8.014, 18.591], [7.978, 8.792, 16.29], [4.308, 2.449, 18.544], [8.076, 9.509, 11.6], [2.968, 2.329, 17.318], [5.704, 1.157, 17.899], [10.42, 4.761, 13.85], [8.016, 0.956, 16.111], [9.175, 10.26, 16.691], [4.617, 6.462, 19.365], [0.877, 6.174, 14.14], [10.256, 8.362, 17.545], [7.9, 6.2, 15.239], [6.619, 5.186, 15.873], [6.187, 9.016, 15.843], [4.1, 0.888, 14.185], [4.028, 6.79, 14.279], [4.135, 1.188, 19.804], [0.871, 6.308, 19.676], [7.297, 1.174, 12.791], [4.762, 5.376, 15.383], [1.478, 2.951, 15.094]]}, "structure_after_r2SCAN": {"cell_angstrom": [10.5, 10.5, 29.0], "elements": "O Si Si O Si Si O O O O O O O O Si Si O Si O O Si O Si O O O O O O O O O Si Si Si Si O Si O O O O O O O O O Si Si Si O O Si O Si Si Si O O Si O Si O O O O O O O O Si O O O O Hf O Hf Hf O O Hf O O Hf O O O O O O O O O Hf O O O O Hf Hf O Hf Hf Hf O O Hf O Hf O O Hf Hf Hf O Hf O Hf Hf O Hf O O O O O O O O O O O O Hf O O Hf O O Hf Hf O O O O Ge O Ti O O O O O Ti O Ge O O Ti Ti Ti Ti O O O O O", "tags": "001111010100100111101010100001111000001110011111100001000101111000001001212112212111211222221112121212211222212222211212111111122121111222211212111111111111111111111111", "positions_angstrom": [[3.792, 8.636, 7.733], [7.759, 6.128, 6.0], [9.54, 9.941, 11.205], [5.282, 9.874, 12.203], [0.239, 8.504, 9.02], [1.453, 8.236, 11.665], [2.529, 9.743, 5.804], [4.085, 5.223, 9.936], [0.84, 8.974, 7.607], [9.685, 7.298, 9.088], [9.82, 1.981, 8.136], [0.315, 0.647, 6.116], [1.433, 8.073, 10.06], [5.934, 2.507, 5.71], [5.158, 8.145, 8.474], [6.767, -0.028, 11.703], [8.281, 3.355, 11.79], [3.178, 1.125, 9.12], [3.502, 1.354, 12.419], [5.305, 6.587, 8.092], [0.554, 3.103, 13.624], [7.894, 6.068, 7.611], [4.722, 5.104, 11.409], [7.062, 10.428, 5.664], [6.53, 3.047, 9.772], [6.581, 5.103, 5.552], [7.075, 1.338, 7.862], [5.059, 8.904, 5.427], [7.426, 7.683, 5.591], [4.999, 8.364, 10.085], [2.972, 8.739, 12.033], [6.388, 0.552, 10.266], [7.457, 4.096, 10.599], [0.003, 4.905, 6.139], [1.467, 10.311, 6.889], [2.9, 5.617, 5.933], [6.392, 8.9, 7.732], [5.436, 4.038, 6.017], [3.965, 3.813, 12.044], [4.389, 6.34, 12.417], [9.503, 1.028, 11.442], [0.161, 3.307, 5.986], [8.515, 2.015, 5.813], [6.336, 5.018, 11.355], [1.227, 6.82, 12.423], [0.22, 9.225, 12.101], [2.79, 2.39, 10.075], [8.671, 1.96, 12.452], [6.124, 1.634, 9.071], [7.073, 1.446, 6.244], [10.377, 5.223, 7.738], [4.625, 1.343, 8.441], [3.629, 8.592, 6.097], [8.545, 4.994, 9.823], [6.535, 8.962, 6.093], [9.963, 1.967, 6.516], [4.356, 5.309, 8.357], [1.437, 2.96, 12.284], [9.2, 5.596, 5.418], [2.904, 2.644, 11.66], [3.356, 10.38, 10.144], [4.136, 9.336, 11.061], [9.906, 9.725, 9.672], [1.372, 5.433, 5.465], [4.016, 4.548, 5.346], [2.956, 5.472, 7.559], [5.168, 4.098, 7.633], [2.117, 0.875, 7.963], [9.729, 2.168, 13.685], [3.246, 7.139, 5.526], [9.157, 5.873, 8.591], [2.778, 0.12, 14.769], [4.38, 7.176, 23.374], [2.583, 5.235, 14.365], [0.882, 9.99, 23.33], [6.44, -0.146, 19.341], [0.416, 9.866, 15.531], [0.882, 3.37, 21.84], [4.382, 8.622, 21.852], [2.928, 7.336, 17.811], [6.134, 4.785, 21.358], [2.812, 5.381, 19.096], [9.364, 10.072, 18.298], [1.056, 8.676, 19.799], [4.381, 3.369, 21.842], [7.968, 3.864, 19.566], [9.904, 4.755, 17.176], [6.134, 10.035, 21.368], [0.881, 4.736, 23.315], [7.879, 9.989, 23.329], [7.884, 4.736, 23.315], [2.632, 4.784, 21.359], [10.376, 1.547, 17.172], [1.04, 0.816, 19.664], [9.834, 1.527, 19.132], [7.879, 1.932, 23.37], [5.699, -0.133, 14.918], [7.879, 7.176, 23.373], [7.31, 3.258, 15.188], [6.13, 6.032, 22.945], [3.34, 3.772, 15.62], [4.379, 1.93, 23.373], [0.882, 8.623, 21.855], [9.162, 6.434, 16.536], [9.85, 4.873, 19.138], [2.632, 2.255, 21.557], [9.632, 7.509, 21.563], [7.881, 8.623, 21.854], [9.63, 10.036, 21.373], [6.265, 4.599, 18.855], [6.13, 7.509, 21.562], [2.631, 10.036, 21.37], [9.631, 6.03, 22.945], [9.63, 0.788, 22.954], [2.631, 6.031, 22.945], [8.801, 6.599, 18.714], [9.664, 8.308, 19.22], [0.881, 1.932, 23.369], [6.372, 1.676, 15.886], [6.131, 0.784, 22.952], [3.0, 7.758, 14.902], [2.47, 10.118, 19.349], [0.412, 6.876, 15.256], [4.593, 2.203, 14.874], [0.439, 3.258, 19.633], [2.284, 9.959, 17.338], [7.053, 5.521, 17.211], [9.63, 2.257, 21.559], [4.385, 9.988, 23.326], [5.659, 3.302, 17.375], [4.382, 4.735, 23.315], [7.813, 1.154, 19.574], [5.761, 8.633, 17.462], [5.751, 7.484, 14.776], [1.676, 8.292, 16.272], [9.632, 4.784, 21.357], [6.129, 2.256, 21.558], [7.88, 3.371, 21.84], [2.632, 7.51, 21.562], [4.386, 3.655, 19.572], [1.496, 1.036, 16.166], [2.631, 0.786, 22.952], [7.706, 8.808, 19.771], [0.881, 7.176, 23.374], [2.857, 4.621, 17.328], [4.352, 8.843, 19.686], [4.556, 7.744, 18.342], [8.198, 8.412, 16.062], [4.389, 2.152, 18.312], [8.016, 9.428, 11.621], [3.044, 2.077, 17.076], [5.75, 0.884, 17.655], [10.495, 4.61, 13.717], [7.991, 0.497, 15.97], [9.309, 9.915, 16.48], [4.867, 6.171, 19.054], [1.034, 5.971, 13.905], [10.425, 8.001, 17.334], [8.161, 5.888, 14.879], [6.811, 4.939, 15.468], [6.418, 8.823, 15.688], [4.18, 0.602, 13.916], [4.179, 6.568, 14.2], [4.205, 0.872, 19.558], [1.005, 5.973, 19.378], [7.262, 1.133, 12.78], [4.909, 5.026, 15.114], [1.556, 2.742, 14.909]]}, "run_times": ["melt and quench of 2 cells with the learned potential PET-MAD, 64 runs (168 atoms): 2,078 to 5,121 s each on 4 vCPUs (AMD EPYC, Intel Xeon).", "r²SCAN relaxation, 128 runs (168 atoms): 101 to 669 s each on 16 vCPUs (AMD EPYC, Intel Xeon).", "HSE06 single point, 4 runs (168 atoms): 376 to 597 s each on 16 vCPUs (AMD EPYC)."]}